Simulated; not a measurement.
{"formula": "Sc6SbS5", "space_group": "C2/m", "property": "Mössbauer parameters", "of": {"nucleus": "121Sb"}, "method": {"name": "r²SCAN", "program": "dft", "known_error": "In our tests its isomer shifts missed 16 measured ones by 0.5 mm/s on average, and its quadrupole couplings missed 83 measured ones of various elements, three of them Sb's, by 10% in the median."}, "notes": ["The parameters are for atoms at rest. Velocities are for the γ ray of 37.13 keV. The coupling is eQVzz, for the ground level's tabulated quadrupole moment Q of −543 mb (Stone, IAEA, INDC(NDS)-0833, 2021).", "The isomer shift is against InSb, from the density at the nucleus by a straight line that is fitted to the measured shifts of 16 sites. In our tests that line put InSb itself at +0.47 mm/s, and not at zero. How well it ranks similar crystals hasn't been tested.", "Spin–orbit coupling is left out, which can move the gradients at and beside Sb. In our tests it moved some heavy elements' by next to nothing, and Bi's in Bi₂Se₃ by over half."], "caution": "Some of these results are doubtful; see the notes after them.", "structure": {"cell": {"a": 6.52, "b": 11.3, "c": 6.55, "beta": 109.48}, "sites": [["Sc", "4i", 0.2629, 0, 0.7354], ["Sc", "8j", 0.2339, 0.3257, 0.7329], ["Sb", "2a", 0, 0, 0], ["S", "2d", 0, 0.5, 0.5], ["S", "4g", 0, 0.3323, 0], ["S", "4h", 0, 0.1613, 0.5]], "relaxed_in": "r²SCAN", "starting_structure": "a calculated one from the Alexandria database"}, "values": {"sites": {"Sb": {"isomer_shift_mm_per_s": 1.6, "quadrupole_coupling_mm_per_s": -0.09}}}, "ground_state": {"method": "r²SCAN", "program": "dft", "energy_above_hull_meV_per_atom": 63, "magnetic_order": "none"}, "notes_on_the_results": {"notes": ["At Sb, a coarser mesh of k-points changes the quadrupole coupling by 0.08 mm/s.", "So its gradient, in 10²¹ V/m², isn't given as a value: Vzz = +0.198 at 31° to its shortest bond (to Sc) and η = 0.15.", "By Löwdin's projections, Sb's valence shell holds 1.55 s and 4.15 p electrons, of which the p orbital along the axis of Vzz holds 1.38 electrons, and the two across it 1.39 each on average. These counts move charge from anions to cations, so they compare only between sites with like neighbours, and to about 0.03 electron. In our tests an imbalance of under 0.2 electron followed the gradient poorly. In a few test crystals an s electron was worth about −19 mm/s of shift, and a p electron +1."]}, "run_times": {"this_property": ["r²SCAN single point with electric field gradients, 2 runs (12 atoms): 14 s (448 k-points) and 16 s (840 k-points) on 16 vCPUs (AMD EPYC).", "r²SCAN single point (12 atoms, 448 k-points): 15 s on 16 vCPUs (AMD EPYC).", "Together these used 12 vCPU-minutes."]}}